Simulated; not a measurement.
{"formula": "Mg4RhAu3", "space_group": "P4/mmm", "property": "Mössbauer parameters", "of": {"nucleus": "197Au"}, "method": {"name": "r²SCAN", "program": "dft", "known_error": "Those of linear gold(I) were 11 to 38% too small, and those of square-planar gold(III) up to 1.9 mm/s off, most of all where the measured one is near zero."}, "notes": ["Spin–orbit coupling is left out, which can move the gradients at and beside Au. In our tests it moved some heavy elements' by next to nothing, and Bi's in Bi₂Se₃ by over half.", "The line was fitted to shifts from −1.47 to +2.45 mm/s, so one outside that range may be further off."], "structure": {"cell": {"a": 3.214, "c": 12.971}, "sites": [["Mg", "2g", 0, 0, 0.1114], ["Mg", "2g", 0, 0, 0.3702], ["Rh", "1c", 0.5, 0.5, 0], ["Au", "1d", 0.5, 0.5, 0.5], ["Au", "2h", 0.5, 0.5, 0.2396]], "relaxed_in": "r²SCAN", "starting_structure": "a calculated one from the Alexandria database"}, "values": {"sites": {"Au1": {"isomer_shift_mm_per_s": null, "quadrupole_splitting_mm_per_s": 0.44, "Vzz_1e21_V_per_m2": 4.12, "asymmetry": 0, "Vzz_axis": "along c"}, "Au2": {"isomer_shift_mm_per_s": null, "quadrupole_splitting_mm_per_s": -0.95, "Vzz_1e21_V_per_m2": -8.92, "asymmetry": 0, "Vzz_axis": "along c (towards a neighbouring Rh)"}}}, "ground_state": {"method": "r²SCAN", "program": "dft", "energy_above_hull_meV_per_atom": 8, "magnetic_order": "none"}, "notes_on_the_results": {"notes": ["The parameters are for atoms at rest. Velocities are for the γ ray of 77.3 keV. The splitting has the sign of eQVzz, for the ground level's tabulated quadrupole moment Q of +547 mb (Stone, IAEA, INDC(NDS)-0833, 2021). A site's number counts its element's sites in the structure's order.", "At Au1 the isomer shift comes out as +4.35 mm/s.", "At Au2 the isomer shift comes out as +4.22 mm/s.", "By Löwdin's projections in the DFT code, Au1's d orbitals hold 9.83 electrons, and dxy + dx²−y² − (dxz + dyz)/2 − dz² is 0.00, with z along the axis of Vzz; Au2's d orbitals hold 9.83 electrons, and dxy + dx²−y² − (dxz + dyz)/2 − dz² is +0.01, with z along the axis of Vzz. These counts move charge from anions to cations, so they compare only between sites with like neighbours, and to about 0.03 electron. A positive imbalance makes Vzz more positive, but uneven p orbitals, which aren't counted, often outweigh it.", "The isomer shift is against a source in Pt, from the density at the nucleus by a straight line that is fitted to the measured shifts of 12 sites. It misses those by nearly a fifth of their range, so the shift isn't given as a value."]}, "run_times": {"this_property": ["r²SCAN single point with electric field gradients (8 atoms, 2,888 k-points): 1.8 min on 4 vCPUs (Intel Xeon).", "r²SCAN single point with electric field gradients on a coarser k-mesh as a check (8 atoms, 1,452 k-points): 22 s on 4 vCPUs (Intel Xeon).", "r²SCAN single point (8 atoms, 676 k-points): 20 s on 4 vCPUs (AMD EPYC).", "Together these used 10 vCPU-minutes."]}}